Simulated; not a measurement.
{"formula": "RbKSnSe2S", "space_group": "P-1", "property": "band gap", "method": {"name": "HSE06, without phonons or spin–orbit coupling, but for the values that name the coupling", "program": "dft", "known_error": "In our tests on 150 semiconductors to which it gave 1 to 4 eV, HSE06 missed the measured gap by 0.3 eV on average, and was up to about 1 eV too narrow in ionic ones."}, "notes": ["The change that spin–orbit coupling makes to the gap is from HSE06 made self-consistent with it.", "Coordinates of k are in the reciprocal axes of the conventional cell."], "values": {"band_gap_eV": 2.9, "gap_type": "indirect", "valence_top_at": "zone-boundary point k = (0, 0, 0.5)", "conduction_bottom_at": "Γ", "least_direct_gap_eV": 2.99, "least_direct_gap_at": "Γ", "band_gap_with_spin_orbit_eV": 2.86, "least_direct_gap_with_spin_orbit_eV": 2.92}, "structure": {"cell": {"a": 6.935, "b": 7.73, "c": 8.515, "alpha": 76.69, "beta": 73.44, "gamma": 66.93}, "sites": [["Rb", "2i", 0.1527, 0.4526, 0.1847], ["K", "2i", 0.4001, 0.7999, 0.3742], ["Sn", "2i", 0.1433, 0.9379, 0.8101], ["Se", "2i", 0.136, 0.1861, 0.5683], ["Se", "2i", 0.3455, 0.6025, 0.7708], ["S", "2i", 0.2255, 0.0359, 0.035]], "relaxed_in": "r²SCAN+rVV10", "starting_structure": "a calculated one from the Open Quantum Materials Database"}, "ground_state": {"method": "r²SCAN+rVV10", "program": "dft", "energy_above_hull_meV_per_atom": 1, "band_gap_eV": 2.32, "band_gap_with_spin_orbit_eV": 2.29, "magnetic_order": "none"}, "run_times": {"this_property": ["HSE06 single point with band energies (12 atoms, 36 k-points, bands at 8 k-points): 33 s on 32 vCPUs (Intel Xeon).", "HSE06 single point with band energies (12 atoms, 12 k-points, bands at 1 k-point): 24 s on 16 vCPUs (Intel Xeon).", "HSE06+SOC single point with band energies (12 atoms, 12 k-points, bands at 1 k-point): 75 s on 32 vCPUs (Intel Xeon).", "Together these used 64 vCPU-minutes."]}}